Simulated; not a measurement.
{"formula": "WTe2", "space_group": "Pmn2_1", "property": "vacancy", "of": {"defect": "Te vacancy", "site": ["Te", "2a", 0, 0.6603, 0.0938], "charge": 0}, "method": {"name": "r²SCAN+rVV10 supercell, relaxed in a fixed cell", "program": "dft", "known_error": "In 25 pure metals the vacancy's energy was 0.3 eV from the measured one on average and up to 1.1 eV off; no alloy or metallic compound was checked, and of magnetic compounds only two oxides, whose O vacancies were 0.3 and 0.9 eV too high."}, "notes": ["It is in a supercell of 48 atoms that repeats every 9.4 Å.", "In the compound the chemical potential of Te is at most its element's, and wherever it is lower, the vacancy costs less by as much.", "An element's sites are numbered in the order in which the structure lists them.", "The values leave out spin–orbit coupling."], "caution": "The crystal's structure or ground state is in some doubt; see the notes after the results.", "values": {"formation_energy_with_its_atom_put_in_its_element_eV": 2.28, "the_same_with_no_atom_moved_eV": 2.66, "element_as": "trigonal Te (space group P3_121)", "change_of_net_moment_muB": 0.0}, "structure": {"cell": {"a": 3.5, "b": 6.278, "c": 14.379}, "sites": [["W", "2a", 0, 0.0565, 0], ["W", "2a", 0, 0.5882, 0.4852], ["Te", "2a", 0, 0.1921, 0.3914], ["Te", "2a", 0, 0.3144, 0.8481], ["Te", "2a", 0, 0.6603, 0.0938], ["Te", "2a", 0, 0.8453, 0.6372]], "relaxed_in": "r²SCAN+rVV10", "starting_structure": "a calculated one from the Materials Project"}, "ground_state": {"method": "r²SCAN+rVV10", "program": "dft", "energy_above_hull_meV_per_atom": 0, "magnetic_order": "none"}, "notes_on_the_results": {"notes": ["Of the sites that DFT relaxed, the cheapest is Te3.", "Relaxing moves the nearest atoms: 3 W by 0.01 to 0.27 Å outwards.", "A learned potential (PET-OMat) gave DFT its first guesses, and found no other low minimum by pushing the atoms around this vacancy. Also relaxed: Te1, at the same energy (its largest move is Te's 0.43 Å); Te4, 0.69 eV higher (its largest move is Te's 0.25 Å); Te2, 0.71 eV higher (its largest move is Te's 0.16 Å).", "The remaining notes are on the crystal's structure and ground state.", "The ground state's bands, in r²SCAN+rVV10, touch or overlap only slightly, and that functional can close a real gap."]}, "run_times": {"this_property": ["The learned potential PET-OMat, relaxations of a supercell with a vacancy (47 atoms, 4 defect positions): 75 s on 16 vCPUs (AMD EPYC).", "r²SCAN+rVV10 relaxation in a fixed cell, 6 runs (16 k-points): from 7.1 min (48 atoms, 4 steps) to 18 min (47 atoms, 10 steps) on 16 vCPUs, summing to 66 min.", "r²SCAN+rVV10 single point, 18 runs: from 38 s (12 atoms, 432 k-points) to 10 min (47 atoms, 108 k-points) on 16 vCPUs, summing to 99 min.", "r²SCAN+rVV10 single point (12 atoms, 64 k-points): 57 s on 4 vCPUs (Intel Xeon).", "Together these used 45 vCPU-hours.", "Its runs, timed or not, include those on the perfect crystal, but not any shared ones behind its element's energy."]}}